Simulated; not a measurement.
{"material": "amorphous Fe₇₅B₁₀P₁₀Co₅", "nominal_atomic_percent": {"B": 10.0, "Co": 5.0, "Fe": 75.0, "P": 10.0}, "how_its_cells_were_made": "The learned potential PET-OMat-S 1.0 cooled 4 melts of about 100 atoms (starting temperature 2400 to 2600 K) at 65 to 73 K/ps, with its pressure corrected to DFT's, to 45% of their starting temperature, and then to 300 K in a few ps. VASP, in r²SCAN at one k-point, with collinear spin from a ferromagnetic start, then relaxed each glass's atoms and volume at 0 K. So fast a quench leaves more disorder than a real glass has, and the composition may really crystallise or unmix.", "cell": "Number 2 of 4. One cell's values scatter about the glass's.", "atoms_in_the_cell": {"B": 11, "Co": 5, "Fe": 76, "P": 10}, "structure": {"method": "A learned potential's quench, relaxed in r²SCAN by VASP.", "cubic_cell_side_angstrom": 10.433, "positions_angstrom": {"B": [[10.03, 0.73, 4.19], [4.38, 3.79, 2.32], [7.73, 0.94, 6.72], [6.2, 7.75, 9.97], [4.69, 2.54, 6.35], [9.61, 3.9, 5.3], [1.7, 8.8, 2.17], [4.73, 9.16, 6.65], [1.04, 1.86, 8.29], [4.75, 6.91, 3.47], [9.16, 3.38, 2.34]], "Co": [[4.06, 0.8, 9.68], [0.47, 3.21, 6.77], [6.1, 9.83, 9.71], [4.15, 4.36, 7.49], [1.08, 5.35, 9.82]], "Fe": [[2.01, 7.31, 0.73], [8.37, 5.56, 5.53], [3.92, 9.32, 8.53], [3.85, 1.81, 1.74], [2.02, 3.63, 8.63], [6.11, 8.06, 7.96], [1.92, 7.84, 8.65], [0.07, 9.27, 0.82], [9.74, 0.99, 7.62], [6.08, 6.9, 1.46], [0.91, 5.17, 5.15], [5.73, 5.02, 3.38], [2.95, 4.03, 0.68], [4.05, 0.68, 5.53], [0.51, 3.13, 1.3], [6.39, 2.45, 2.6], [7.82, 1.46, 8.96], [9.16, 9.85, 5.68], [0.05, 7.2, 2.21], [2.57, 9.78, 0.48], [7.22, 0.23, 1.41], [7.73, 0.24, 3.92], [10.19, 1.09, 10.37], [1.53, 10.38, 8.74], [0.06, 9.48, 3.24], [5.92, 4.21, 5.7], [9.97, 5.03, 3.23], [5.96, 2.95, 8.01], [9.54, 4.94, 0.48], [8.2, 3.32, 7.01], [7.81, 6.46, 3.4], [5.16, 0.27, 3.42], [0.18, 8.9, 7.26], [6.46, 1.82, 5.35], [1.15, 1.0, 5.89], [2.0, 7.33, 5.85], [9.41, 5.18, 8.13], [4.11, 6.99, 7.22], [8.34, 7.48, 7.02], [3.92, 5.86, 1.88], [7.94, 3.56, 4.07], [3.15, 1.66, 7.66], [8.27, 2.56, 0.7], [4.15, 8.38, 4.84], [7.88, 9.66, 7.92], [2.62, 9.88, 3.72], [10.06, 7.26, 9.47], [6.77, 5.5, 7.51], [5.63, 4.05, 0.75], [6.01, 6.87, 5.47], [2.45, 4.07, 3.21], [5.36, 5.74, 9.49], [3.73, 5.6, 4.94], [2.18, 6.94, 3.43], [4.22, 7.76, 10.26], [2.02, 5.43, 7.22], [9.28, 1.29, 2.41], [0.38, 2.77, 3.94], [9.96, 3.12, 9.19], [4.55, 2.84, 4.15], [2.66, 9.48, 6.65], [1.31, 0.88, 2.12], [3.86, 8.42, 2.26], [2.06, 1.9, 10.26], [7.57, 4.03, 9.45], [6.02, 1.8, 10.4], [8.03, 8.75, 10.38], [8.41, 8.78, 2.42], [7.6, 4.75, 1.8], [2.67, 3.26, 5.73], [6.15, 8.56, 3.35], [7.71, 6.41, 9.59], [5.61, 0.55, 7.51], [9.09, 1.89, 5.42], [10.06, 7.39, 4.76], [6.49, 9.62, 5.76]], "P": [[1.31, 5.34, 1.68], [7.91, 8.18, 4.78], [0.99, 9.19, 5.17], [4.2, 3.04, 9.54], [8.51, 6.85, 1.21], [3.12, 5.93, 9.23], [2.58, 1.74, 3.91], [0.13, 6.7, 7.0], [4.88, 10.13, 1.11], [9.73, 9.66, 9.15]]}}, "density": {"method": "The volume that VASP's r²SCAN gave after the learned potential's quench.", "known_error": "Against 31 measured amorphous metals it was 3% high on average, and its root-mean-square error in a change was 9%.", "g_per_cm3": 7.26}}